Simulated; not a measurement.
{"formula": "Y2TaPt3Si4", "space_group": "P-4m2", "property": "relaxed structure and formation energy", "method": {"name": "r²SCAN", "program": "dft", "known_error": "On alloys and other crystals with few anions or none in our tests, it missed measured formation enthalpies by 0.05 eV per atom and volumes by 1.5% on average. Its competing phases and elements may have used any of our builds. Put on one zero, their energies agreed within 0.13 meV per atom in nine of ten, but about one magnetic run in fifty ended in another state."}, "notes": ["A learned potential took the relaxation's first steps, and DFT finished it. No distortion of lower symmetry was looked for, except any that an order of spins or orbitals brings, so the crystal may be unstable against one.", "The values with spin–orbit coupling rest on a further run, with no atom moved. All the others leave it out.", "The hull is built from a list of measured and predicted phases of these elements, in the same method. Most of those were relaxed by a learned potential and then loosely by DFT, which in a few left the potential's cell as it was.", "In our tests the cohesive energies of 22 transition metals missed by 0.4 eV per atom on average, and a compound carries its elements' errors in proportion.", "The states at the Fermi level are averaged over about 0.1 eV.", "A label such as Pt1 counts that element's sites, in the structure's order.", "Our list of phases has no other structure of this formula, so none was compared."], "values": {"formation_energy_eV_per_atom": -1.02, "energy_above_hull_meV_per_atom": 73, "cohesive_energy_eV_per_atom": 6.21, "band_gap_eV": 0.0, "states_at_fermi_level_per_eV_per_atom": 0.39, "unenhanced_sommerfeld_coefficient_mJ_per_K2_per_mol_of_atoms": 0.92, "density_g_per_cm3": 9.94, "volume_Å3_per_atom": 17.65, "magnetic_order": "none", "formation_energy_with_spin_orbit_eV_per_atom": -1.017, "band_gap_with_spin_orbit_eV": 0.0, "states_at_fermi_level_with_spin_orbit_per_eV_per_atom": 0.38, "dimensions_of_bonding": 3, "is_polar": false, "nearest_neighbours_Å": {"Pt–Si": 2.4, "Ta–Si": 2.56, "Y–Si": 3.16}, "neighbours": {"Y": "8 Si (4 at 3.16 and 4 at 3.21 Å), 6 Pt (4 at 3.17 and 2 at 3.39 Å) and 2 Ta at 3.39 Å", "Ta": "4 Si at 2.56 Å, 4 Pt at 2.93 Å and 4 Y at 3.39 Å", "Pt1": "4 Si at 2.56 Å, 4 Ta at 2.93 Å and 4 Y at 3.39 Å", "Pt2": "5 Si (1 at 2.40 and 4 at 2.41 Å) and 4 Y at 3.17 Å", "Si1 and Si2": "4 Pt at 2.41 Å, 4 Si at 2.93 Å and 4 Y at 3.21 Å", "Si3": "3 Pt (1 at 2.40 and 2 at 2.56 Å), 2 Ta at 2.56 Å and 4 Y at 3.16 Å"}, "shortest_distances_of_other_pairs_Å": {"Pt–Pt": 3.84}, "lowest_mixture_of_other_formulas": [{"formula": "YPt2Si2", "space_group": "P4/nmm", "share_of_atoms": 0.6, "formation_energy_eV_per_atom": -1.167, "structure_is_from": "the Materials Project"}, {"formula": "Ta5Si3", "space_group": "I4/mcm", "share_of_atoms": 0.16, "formation_energy_eV_per_atom": -0.669, "structure_is_from": "the Materials Project"}, {"formula": "Y2PtSi3", "space_group": "P6/mmm", "share_of_atoms": 0.12, "formation_energy_eV_per_atom": -1.089, "structure_is_by_analogy": true}, {"formula": "YPtSi", "space_group": "Pmmn", "share_of_atoms": 0.12, "formation_energy_eV_per_atom": -1.292, "structure_is_by_analogy": true}], "energy_above_that_mixture_meV_per_atom": 73}, "structure": {"cell": {"a": 4.141, "c": 10.293}, "sites": [["Y", "2g", 0, 0.5, 0.2611], ["Ta", "1a", 0, 0, 0], ["Pt", "1b", 0.5, 0.5, 0], ["Pt", "2g", 0, 0.5, 0.6205], ["Si", "1c", 0.5, 0.5, 0.5], ["Si", "1d", 0, 0, 0.5], ["Si", "2g", 0, 0.5, 0.8539]], "relaxed_in": "r²SCAN", "before_relaxation": {"source": "a calculated one from the Alexandria database", "space_group": "P-4m2", "cell": {"a": 4.165, "c": 10.324}, "sites": [["Y", "2g", 0, 0.5, 0.2606], ["Ta", "1a", 0, 0, 0], ["Pt", "1b", 0.5, 0.5, 0], ["Pt", "2g", 0, 0.5, 0.6208], ["Si", "1c", 0.5, 0.5, 0.5], ["Si", "1d", 0, 0, 0.5], ["Si", "2g", 0, 0.5, 0.854]]}}, "notes_on_the_results": {"notes": ["The formation energy is relative to hcp Y (ferromagnetic in r²SCAN, unlike the real metal; the moments lower that metal by about 40 meV per Y atom), bcc Ta, fcc Pt and diamond Si.", "No lower state came from starting with parallel or opposed spins."]}, "run_times": {"relaxation_and_ground_state": ["The learned potential PET-MAD, first guess at the structure, which DFT may not use (10 atoms): 18 s on 4 vCPUs (AMD EPYC).", "r²SCAN single point, 8 runs (10 atoms): from 8 s (200 k-points, light settings) to 27 s (196 k-points, spin-polarised, light settings) on 4 vCPUs (AMD EPYC), summing to 2.2 min.", "r²SCAN single point, 3 runs (20 atoms, spin-polarised, light settings): from 14 s (100 k-points) to 22 s (128 k-points) on 16 vCPUs, summing to 53 s.", "r²SCAN relaxation (10 atoms, 256 k-points, 5 steps): 10 s on 16 vCPUs (AMD EPYC).", "r²SCAN single point with band energies (10 atoms, 256 k-points, bands at 126 k-points): 12 s on 16 vCPUs (AMD EPYC).", "r²SCAN single point with density of states (10 atoms, 147 k-points, 1,176-point k-mesh for the density of states): 19 s on 4 vCPUs (AMD EPYC).", "r²SCAN+SOC single point with density of states (10 atoms, 147 k-points, 1,176-point k-mesh for the density of states): 20 s on 16 vCPUs (AMD EPYC).", "Together these used 37 vCPU-minutes."]}}